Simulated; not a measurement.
{"material": "amorphous Si₀.₆Ge₀.₄O₂ on monolayer MoSe₂", "family": "amorphous insulators on monolayer channels", "design": {"channel": "MoSe2", "host": "Si", "guest": "Ge", "share": 0.4, "nitrogen": 0}, "what": "one periodic stack of amorphous Si₀.₆Ge₀.₄O₂ and monolayer MoSe₂, with two interfaces", "formula": "Mo12Ge18H8O94Se24Si27", "method": "A stack is periodic, with one perfect trigonal prismatic sheet of 12 formula units between the two faces of a film of the insulator. The film was melted and quenched alone by the learned potential PET-MAD, with every mass set to 25 u, and four hydrogens on each face, which extra anions balance (two H₂O in an oxide). Restraints kept it within 21 Å, the anions apart, and each hydrogen on an anion near its face. That potential, with D3's dispersion, laid the sheet on the film and set the stack's height. Then r²SCAN+rVV10 relaxed its atoms for up to about eight steps at Γ, and r²SCAN at one other k-point lined up the sheet and the film's middle by the potentials at their atoms. The insulator's edges are medians over 6 cells of the glass alone, which PET-MAD quenched and r²SCAN relaxed. They are from PBE0 with 1/ε∞ of exact exchange, in one snapshot of PET-MAD's zero-point and 300 K vibrations. The sheet is cut from the 2H crystal, as r²SCAN+rVV10 relaxes that. Its edges are the free sheet's in HSE06, each moved as spin–orbit coupling moves r²SCAN's. The code is our DFT code, but for the crystal, the spin–orbit shifts and the glass's ε∞, which are VASP's.", "check_against_measurements": {"summary": "This method failed its check, against 20 barriers for holes by photoemission on MoS₂ and WS₂ of one or more layers. A change of insulator was 1.31 eV off (root mean square), where 0.5 was allowed and predicting no change gives 1.28. The values were 1.0 eV off, and the worst, one each of TiO₂ and ZnO, 2.5 eV. Three changes of channel on silica were 0.95 eV off, against 0.57. Six conduction edges by internal photoemission were from 0.4 eV too low to 1.4 eV too high. These figures are from before hydrogen was tethered to the anions in the melt. The channel's gap, which the barrier for electrons subtracts, is unchecked, as are the density, the permittivity and the bonds.", "properties": {}}, "caveats": ["The barriers rest on the dipoles of the film's faces, which the potential and the assumed amount of hydrogen set, and the standard errors leave that out. The potential feels no long-range field, and nothing keeps a film unpolarised. So a stack's barriers are for the film's middle, between faces whose own can differ by 2 eV. An insulator that is grown on a sheet may meet it quite differently, and its screening of the sheet's gap isn't included.", "A stack has a gap if r²SCAN gives it over 0.3 eV at its one k-point. The others are averaged in, and the mean is unsound if they are the majority.", "By our own rule, a cell is partly crystallised if its cations' strongest Bragg peak is over half a perfect crystal's. Glassy ones have 0.15 to 0.4 of it, and some lie between.", "The hybrid's gaps of these glasses can miss those of real films by about 2 eV either way. Silica's is 9.9 eV against a measured 8.9 (Afanas'ev and Stesmans, 2000).", "The quick quench leaves defects in some films, such as molecules of water, or silicon with under four anions."], "this_stack": {"electron_barrier_ev": 2.117, "hole_barrier_ev": 4.626, "r2scan_gap_at_one_k_point_ev": 2.003}, "mean_of_all_stacks": {"electron_barrier_ev": 1.932, "hole_barrier_ev": 4.81, "percent_with_a_gap": 68.75}, "partly_crystallised": false, "strongest_bragg_peak_of_the_cations": 0.158, "closest_pair_across_without_hydrogen": {"atoms": "Se–O", "angstrom": 3.05}, "hydrogens_on_no_anion": 0, "oxygens_with_two_or_more_hydrogens": 0, "silicons_with_under_four_anions": 0, "quench_ps": 14.4, "structure_from_learned_potential": {"lattice_angstrom": [[11.46, 0.0, 0.0], [-5.73, 9.924, 0.0], [0.0, 0.0, 27.939]], "sites_fractional": [["Mo", 0.16, 0.6706, 0.0575], ["Se", 0.8259, 0.3359, 0.9976], ["Se", 0.8253, 0.3363, 0.115], ["Mo", 0.3264, 0.0036, 0.0582], ["Se", 0.9944, 0.6728, 0.9981], ["Se", 0.9928, 0.6688, 0.1169], ["Mo", 0.1592, 0.1705, 0.0585], ["Se", 0.8254, 0.8369, 0.0], ["Se", 0.8263, 0.8371, 0.1182], ["Mo", 0.3265, 0.5038, 0.0578], ["Se", 0.9924, 0.1684, 0.9987], ["Se", 0.9932, 0.1721, 0.1174], ["Mo", 0.4937, 0.8373, 0.0586], ["Se", 0.1605, 0.5042, 0.9981], ["Se", 0.1589, 0.5037, 0.1161], ["Mo", 0.4936, 0.3367, 0.0577], ["Se", 0.1584, 0.0034, 0.9997], ["Se", 0.1597, 0.0043, 0.1177], ["Mo", 0.6598, 0.6705, 0.0589], ["Se", 0.326, 0.3364, 0.9988], ["Se", 0.3277, 0.3379, 0.1172], ["Mo", 0.826, 0.0038, 0.0587], ["Se", 0.4941, 0.6711, 0.999], ["Se", 0.4921, 0.6694, 0.1177], ["Mo", 0.6586, 0.1686, 0.0574], ["Se", 0.3279, 0.8377, 0.9992], ["Se", 0.3256, 0.8365, 0.1173], ["Mo", 0.8275, 0.5044, 0.0567], ["Se", 0.4921, 0.1692, 0.9984], ["Se", 0.4935, 0.1705, 0.1171], ["Mo", 0.9926, 0.8368, 0.0586], ["Se", 0.6597, 0.5055, 0.9989], ["Se", 0.662, 0.5025, 0.1163], ["Mo", 0.9933, 0.3365, 0.0571], ["Se", 0.6602, 0.0025, 0.999], ["Se", 0.6595, 0.0045, 0.1176], ["Ge", 0.3452, 0.3813, 0.424], ["Si", 0.9187, 0.0028, 0.7659], ["O", 0.4791, 0.0983, 0.5738], ["O", 0.3352, 0.9352, 0.8193], ["O", 0.3568, 0.9255, 0.5084], ["O", 0.4315, 0.2934, 0.4414], ["Si", 0.75, 0.4545, 0.4389], ["O", 0.3385, 0.7969, 0.419], ["O", 0.3246, 0.4743, 0.4654], ["O", 0.2729, 0.0634, 0.7571], ["Si", 0.265, 0.4102, 0.6011], ["O", 0.733, 0.2849, 0.552], ["O", 0.7125, 0.7906, 0.6768], ["O", 0.8193, 0.5567, 0.2388], ["O", 0.4243, 0.8683, 0.7301], ["O", 0.8421, 0.6819, 0.726], ["O", 0.7673, 0.8185, 0.5501], ["Si", 0.8621, 0.7522, 0.557], ["Ge", 0.5578, 0.5761, 0.8118], ["O", 0.2872, 0.9759, 0.9091], ["O", 0.25, 0.6727, 0.801], ["O", 0.8503, 0.9071, 0.8111], ["Si", 0.9148, 0.5008, 0.2601], ["Si", 0.6975, 0.664, 0.7081], ["Si", 0.628, 0.9655, 0.8568], ["O", 0.9473, 0.8215, 0.6048], ["O", 0.346, 0.824, 0.595], ["Si", 0.1704, 0.6209, 0.3152], ["O", 0.5186, 0.8643, 0.2368], ["Ge", 0.5062, 0.3851, 0.6513], ["O", 0.7288, 0.463, 0.3813], ["O", 0.5144, 0.7521, 0.5759], ["O", 0.214, 0.9888, 0.4301], ["O", 0.1724, 0.4787, 0.3109], ["O", 0.2092, 0.9383, 0.5786], ["O", 0.9278, 0.7902, 0.4189], ["Si", 0.6102, 0.7524, 0.5342], ["O", 0.3192, 0.7431, 0.3012], ["O", 0.0305, 0.1573, 0.7775], ["Ge", 0.3177, 0.9212, 0.449], ["O", 0.652, 0.4071, 0.895], ["O", 0.129, 0.7522, 0.453], ["O", 0.7079, 0.6693, 0.3028], ["O", 0.9093, 0.326, 0.7782], ["Ge", 0.3891, 0.8252, 0.7891], ["O", 0.5676, 0.5236, 0.2169], ["O", 0.2145, 0.377, 0.5466], ["O", 0.5389, 0.8573, 0.8155], ["O", 0.2146, 0.2277, 0.3982], ["O", 0.4068, 0.602, 0.2555], ["O", 0.1491, 0.527, 0.4437], ["O", 0.455, 0.0769, 0.4236], ["O", 0.6655, 0.5066, 0.4681], ["O", 0.3825, 0.1774, 0.3466], ["Si", 0.7384, 0.9925, 0.472], ["Ge", 0.7404, 0.2179, 0.7888], ["O", 0.1501, 0.2891, 0.6339], ["O", 0.4331, 0.4616, 0.3679], ["Si", 0.3518, 0.9489, 0.5649], ["O", 0.6984, 0.3343, 0.8093], ["Si", 0.352, 0.6904, 0.5786], ["O", 0.411, 0.2888, 0.7002], ["O", 0.6141, 0.8507, 0.4914], ["O", 0.9021, 0.0541, 0.6441], ["O", 0.8454, 0.9563, 0.4468], ["O", 0.5702, 0.7914, 0.3183], ["O", 0.9865, 0.9392, 0.7315], ["Si", 0.6267, 0.5048, 0.5239], ["O", 0.8383, 0.9003, 0.3501], ["Ge", 0.0271, 0.2942, 0.751], ["Si", 0.1944, 0.9498, 0.7976], ["Si", 0.1857, 0.6657, 0.4212], ["O", 0.6237, 0.9895, 0.6669], ["Si", 0.9973, 0.8027, 0.7266], ["O", 0.9216, 0.2634, 0.6003], ["O", 0.4104, 0.5699, 0.8304], ["Ge", 0.4123, 0.3343, 0.3287], ["Ge", 0.1867, 0.4733, 0.5008], ["O", 0.5924, 0.388, 0.3024], ["O", 0.1362, 0.4333, 0.859], ["Si", 0.5871, 0.334, 0.8443], ["Si", 0.6877, 0.7679, 0.3395], ["O", 0.6297, 0.5372, 0.6735], ["O", 0.2729, 0.637, 0.528], ["O", 0.0026, 0.3838, 0.5085], ["Si", 0.4078, 0.0245, 0.8719], ["O", 0.7179, 0.3022, 0.4498], ["O", 0.124, 0.6391, 0.3671], ["O", 0.0889, 0.8064, 0.7721], ["O", 0.4053, 0.4104, 0.6112], ["Si", 0.8295, 0.8492, 0.4067], ["O", 0.5464, 0.3492, 0.5406], ["Si", 0.7905, 0.8343, 0.8617], ["Ge", 0.7569, 0.9591, 0.6783], ["O", 0.6203, 0.1241, 0.7455], ["O", 0.1618, 0.3722, 0.2169], ["Ge", 0.3227, 0.1141, 0.6983], ["Ge", 0.2599, 0.4435, 0.2672], ["O", 0.9615, 0.7782, 0.5115], ["Ge", 0.6284, 0.1562, 0.4158], ["O", 0.7065, 0.9029, 0.8854], ["Si", 0.5904, 0.2579, 0.5729], ["O", 0.6034, 0.6435, 0.7548], ["O", 0.2899, 0.5614, 0.6152], ["O", 0.5957, 0.3128, 0.6271], ["O", 0.1913, 0.066, 0.657], ["O", 0.1404, 0.9843, 0.8435], ["O", 0.5175, 0.983, 0.8887], ["Ge", 0.1092, 0.9067, 0.6288], ["O", 0.5528, 0.5937, 0.5229], ["Ge", 0.8711, 0.2618, 0.5416], ["O", 0.943, 0.4155, 0.2198], ["O", 0.797, 0.009, 0.7383], ["Si", 0.975, 0.7235, 0.4602], ["O", 0.9027, 0.5621, 0.4527], ["O", 0.1899, 0.4287, 0.7595], ["O", 0.972, 0.2763, 0.6925], ["Si", 0.4539, 0.7523, 0.2787], ["Ge", 0.2468, 0.52, 0.8123], ["Ge", 0.3186, 0.149, 0.4076], ["O", 0.3216, 0.3346, 0.2792], ["O", 0.7609, 0.5888, 0.5581], ["O", 0.7335, 0.1101, 0.8346], ["O", 0.6505, 0.2103, 0.3555], ["Ge", 0.6739, 0.5429, 0.2633], ["O", 0.8058, 0.1028, 0.5138], ["O", 0.9144, 0.855, 0.8945], ["Si", 0.7017, 0.3613, 0.3381], ["O", 0.5208, 0.4099, 0.8161], ["O", 0.0609, 0.6176, 0.2771], ["O", 0.6847, 0.6734, 0.8534], ["O", 0.8306, 0.4055, 0.3045], ["Si", 0.9892, 0.2202, 0.6412], ["O", 0.4753, 0.1794, 0.8567], ["O", 0.6722, 0.7237, 0.3962], ["O", 0.0811, 0.8037, 0.6795], ["Si", 0.53, 0.0137, 0.7049], ["O", 0.6833, 0.0451, 0.4276], ["O", 0.4314, 0.0568, 0.6787], ["H", 0.4619, 0.8543, 0.2098], ["H", 0.8807, 0.3745, 0.1934], ["H", 0.0847, 0.3868, 0.2167], ["H", 0.5083, 0.5588, 0.2266], ["H", 0.0008, 0.9016, 0.876], ["H", 0.7007, 0.5042, 0.8939], ["H", 0.1791, 0.4632, 0.8898], ["H", 0.2119, 0.9772, 0.89]]}, "structure_after_r2scan": {"lattice_angstrom": [[11.46, 0.0, 0.0], [-5.73, 9.924, 0.0], [0.0, 0.0, 27.939]], "sites_fractional": [["Mo", 0.1557, 0.6713, 0.0574], ["Se", 0.8221, 0.3368, 0.9976], ["Se", 0.8212, 0.3369, 0.1154], ["Mo", 0.3223, 0.0044, 0.0578], ["Se", 0.9901, 0.6733, 0.9977], ["Se", 0.9892, 0.6701, 0.1172], ["Mo", 0.1558, 0.1715, 0.0583], ["Se", 0.8213, 0.8375, 0.9995], ["Se", 0.8226, 0.8379, 0.1183], ["Mo", 0.323, 0.5044, 0.0579], ["Se", 0.989, 0.1695, 0.9983], ["Se", 0.9899, 0.1724, 0.1177], ["Mo", 0.4894, 0.8371, 0.0584], ["Se", 0.1566, 0.5044, 0.9979], ["Se", 0.1557, 0.5049, 0.1164], ["Mo", 0.4897, 0.3375, 0.0573], ["Se", 0.1542, 0.0043, 0.9991], ["Se", 0.1559, 0.0046, 0.1176], ["Mo", 0.6556, 0.6714, 0.0588], ["Se", 0.3223, 0.3374, 0.9982], ["Se", 0.3242, 0.3383, 0.1173], ["Mo", 0.8229, 0.0048, 0.0586], ["Se", 0.4901, 0.6714, 0.9987], ["Se", 0.4882, 0.67, 0.1181], ["Mo", 0.6541, 0.1697, 0.0573], ["Se", 0.324, 0.8378, 0.9987], ["Se", 0.3218, 0.8373, 0.1174], ["Mo", 0.8238, 0.5055, 0.0568], ["Se", 0.4881, 0.1701, 0.9978], ["Se", 0.4889, 0.1711, 0.1171], ["Mo", 0.9885, 0.8374, 0.0584], ["Se", 0.6563, 0.5071, 0.9986], ["Se", 0.6578, 0.5032, 0.1165], ["Mo", 0.9896, 0.3371, 0.0572], ["Se", 0.6562, 0.0031, 0.9987], ["Se", 0.6556, 0.0051, 0.1176], ["Ge", 0.3474, 0.3828, 0.4243], ["Si", 0.9202, 0.0027, 0.7656], ["O", 0.4803, 0.098, 0.5738], ["O", 0.3343, 0.9329, 0.8188], ["O", 0.3581, 0.9234, 0.5088], ["O", 0.4358, 0.296, 0.4409], ["Si", 0.7507, 0.4531, 0.439], ["O", 0.3405, 0.7972, 0.4194], ["O", 0.3278, 0.4753, 0.4665], ["O", 0.2743, 0.0628, 0.7564], ["Si", 0.2654, 0.4093, 0.601], ["O", 0.7338, 0.2851, 0.5521], ["O", 0.7142, 0.7915, 0.6766], ["O", 0.8209, 0.5582, 0.2395], ["O", 0.4231, 0.8686, 0.7295], ["O", 0.8418, 0.6822, 0.7261], ["O", 0.7677, 0.8177, 0.5497], ["Si", 0.8617, 0.7507, 0.5572], ["Ge", 0.5578, 0.5752, 0.8112], ["O", 0.2891, 0.9766, 0.9091], ["O", 0.2502, 0.671, 0.7993], ["O", 0.8506, 0.9051, 0.8101], ["Si", 0.9158, 0.5011, 0.2604], ["Si", 0.6976, 0.6642, 0.7079], ["Si", 0.628, 0.9642, 0.8561], ["O", 0.9488, 0.8227, 0.6043], ["O", 0.3478, 0.8238, 0.5955], ["Si", 0.1719, 0.6213, 0.3156], ["O", 0.5257, 0.868, 0.2395], ["Ge", 0.5072, 0.386, 0.6511], ["O", 0.7237, 0.4594, 0.382], ["O", 0.5152, 0.7507, 0.5762], ["O", 0.2179, 0.9894, 0.4307], ["O", 0.1755, 0.48, 0.3122], ["O", 0.2105, 0.9372, 0.579], ["O", 0.9312, 0.7911, 0.4191], ["Si", 0.6104, 0.7522, 0.5341], ["O", 0.3208, 0.744, 0.302], ["O", 0.0324, 0.157, 0.7771], ["Ge", 0.3218, 0.9225, 0.4493], ["O", 0.6476, 0.401, 0.8951], ["O", 0.1307, 0.7522, 0.4537], ["O", 0.7084, 0.6662, 0.3051], ["O", 0.9092, 0.324, 0.7774], ["Ge", 0.3892, 0.8242, 0.7885], ["O", 0.5701, 0.5278, 0.2173], ["O", 0.2143, 0.3765, 0.5466], ["O", 0.5396, 0.8565, 0.8142], ["O", 0.2128, 0.2272, 0.4015], ["O", 0.4096, 0.6038, 0.2567], ["O", 0.1521, 0.5276, 0.4438], ["O", 0.4594, 0.0778, 0.4252], ["O", 0.6698, 0.5078, 0.4691], ["O", 0.3806, 0.1779, 0.3474], ["Si", 0.7403, 0.9928, 0.4722], ["Ge", 0.7405, 0.217, 0.7886], ["O", 0.1509, 0.287, 0.6334], ["O", 0.4325, 0.4613, 0.368], ["Si", 0.3531, 0.948, 0.5652], ["O", 0.6998, 0.3341, 0.809], ["Si", 0.3527, 0.6896, 0.579], ["O", 0.4117, 0.2888, 0.6997], ["O", 0.6145, 0.8519, 0.4918], ["O", 0.9022, 0.0534, 0.6433], ["O", 0.8472, 0.9549, 0.4483], ["O", 0.5698, 0.7887, 0.3206], ["O", 0.9871, 0.9398, 0.7303], ["Si", 0.627, 0.5044, 0.5245], ["O", 0.8384, 0.8992, 0.3513], ["Ge", 0.0273, 0.2928, 0.7505], ["Si", 0.1953, 0.9496, 0.7972], ["Si", 0.1875, 0.6665, 0.4214], ["O", 0.6248, 0.9897, 0.6669], ["Si", 0.9973, 0.8026, 0.7264], ["O", 0.9233, 0.2646, 0.6001], ["O", 0.4098, 0.5683, 0.8294], ["Ge", 0.4145, 0.3354, 0.3283], ["Ge", 0.1883, 0.4738, 0.5008], ["O", 0.5926, 0.3873, 0.3025], ["O", 0.1327, 0.4312, 0.857], ["Si", 0.587, 0.3327, 0.8436], ["Si", 0.6879, 0.7657, 0.3411], ["O", 0.6313, 0.5385, 0.6725], ["O", 0.2736, 0.6365, 0.5285], ["O", 0.0039, 0.3853, 0.5089], ["Si", 0.408, 0.0242, 0.8713], ["O", 0.72, 0.3015, 0.4503], ["O", 0.1252, 0.64, 0.3676], ["O", 0.0892, 0.8066, 0.7717], ["O", 0.4067, 0.4107, 0.6106], ["Si", 0.8313, 0.8488, 0.4076], ["O", 0.546, 0.3481, 0.5403], ["Si", 0.7908, 0.8334, 0.861], ["Ge", 0.7583, 0.9598, 0.6783], ["O", 0.6184, 0.1237, 0.7454], ["O", 0.1648, 0.3771, 0.217], ["Ge", 0.3241, 0.1138, 0.6978], ["Ge", 0.2617, 0.4457, 0.2675], ["O", 0.9593, 0.7731, 0.5116], ["Ge", 0.6314, 0.1563, 0.4157], ["O", 0.707, 0.9019, 0.8843], ["Si", 0.5908, 0.2576, 0.5728], ["O", 0.6016, 0.6424, 0.754], ["O", 0.2903, 0.5602, 0.6154], ["O", 0.5964, 0.3135, 0.6268], ["O", 0.1925, 0.0665, 0.6566], ["O", 0.1419, 0.9867, 0.8425], ["O", 0.5169, 0.9814, 0.8875], ["Ge", 0.1099, 0.9071, 0.6289], ["O", 0.5538, 0.5938, 0.5223], ["Ge", 0.8724, 0.2627, 0.5415], ["O", 0.9419, 0.414, 0.2206], ["O", 0.7993, 0.0113, 0.738], ["Si", 0.9761, 0.7218, 0.46], ["O", 0.9049, 0.5609, 0.4512], ["O", 0.19, 0.4282, 0.7582], ["O", 0.9727, 0.2751, 0.6919], ["Si", 0.4562, 0.7534, 0.28], ["Ge", 0.2464, 0.5183, 0.8114], ["Ge", 0.3185, 0.1505, 0.4084], ["O", 0.3242, 0.3367, 0.279], ["O", 0.7592, 0.5875, 0.5595], ["O", 0.7339, 0.1085, 0.8338], ["O", 0.6504, 0.2094, 0.3554], ["Ge", 0.6753, 0.5445, 0.2634], ["O", 0.8073, 0.1037, 0.5139], ["O", 0.9141, 0.8522, 0.8936], ["Si", 0.7014, 0.3607, 0.3381], ["O", 0.5228, 0.4099, 0.8149], ["O", 0.0623, 0.6169, 0.2775], ["O", 0.6842, 0.6731, 0.8524], ["O", 0.8323, 0.4081, 0.3057], ["Si", 0.9902, 0.2193, 0.6408], ["O", 0.4742, 0.1774, 0.8544], ["O", 0.6743, 0.7228, 0.3981], ["O", 0.0813, 0.8037, 0.6792], ["Si", 0.53, 0.0135, 0.7046], ["O", 0.6884, 0.0465, 0.4273], ["O", 0.4326, 0.0571, 0.6775], ["H", 0.4744, 0.8653, 0.2118], ["H", 0.8804, 0.3726, 0.1938], ["H", 0.0863, 0.3895, 0.2167], ["H", 0.5116, 0.5642, 0.2267], ["H", 0.001, 0.9007, 0.8758], ["H", 0.7013, 0.4979, 0.8963], ["H", 0.1738, 0.4505, 0.8883], ["H", 0.2142, 0.9796, 0.8914]]}, "definitions": "The barrier for holes is the channel's valence edge less the insulator's, and that for electrons is the insulator's conduction edge less the channel's. By our own rule, the glass's valence edge passes over one filled level for every 20 anions, which in oxides usually puts it 0.2 to 0.7 eV under the highest, and with nitrogen can put it further. Its conduction edge passes over up to as many empty levels that are spread over fewer than ten atoms.", "run_times": ["r²SCAN and HSE06 on the channel in our DFT code, 2 runs (3 to 12 atoms): 10 to 58 s each on 16 vCPUs (AMD EPYC).", "melt, quench and vibrations of the glass with PET-MAD, 6 runs (114 atoms): 1,279 to 2,424 s each on 4 vCPUs (AMD EPYC, Intel Xeon).", "r²SCAN relaxation of the glass in our DFT code, 6 runs (114 atoms): 92 to 279 s each on 16 vCPUs (AMD EPYC, Intel Xeon).", "levels of the glass in our DFT code, once with HSE06 and twice with dielectric-dependent PBE0, 6 runs (114 atoms): 265 to 495 s each on 16 vCPUs (AMD EPYC, Intel Xeon).", "melt and quench of the film with PET-MAD, 16 runs (147 atoms): 1,094 to 2,030 s each on 4 vCPUs (AMD EPYC, Intel Xeon).", "relaxation of the sheet on the film with PET-MAD and D3, 16 runs (183 atoms): 310 to 762 s each on 4 vCPUs (AMD EPYC, Intel Xeon).", "r²SCAN+rVV10 relaxation of the stack in our DFT code, 16 runs (183 atoms): 74 to 275 s each on 16 vCPUs (AMD EPYC)."]}